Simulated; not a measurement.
{"formula": "Sr6PS2Br3", "space_group": "C2/m", "property": "band gap", "method": {"name": "HSE06, without phonons or spin–orbit coupling", "program": "dft", "known_error": "In our tests HSE06 closed several narrow gaps, of up to 0.3 eV, and an optical one of 0.75 eV. A zero can also be false where the real crystal has a lower symmetry."}, "notes": ["The calculation keeps the crystal's symmetry, so it could miss a gap that needs orbitals or charges to order, or atoms to pair."], "structure": {"cell": {"a": 7.503, "b": 13.002, "c": 7.591, "beta": 109.22}, "sites": [["Sr", "4i", 0.2578, 0, 0.7796], ["Sr", "8j", 0.2387, 0.1656, 0.2193], ["P", "2a", 0, 0, 0], ["S", "4g", 0, 0.3335, 0], ["Br", "2d", 0, 0.5, 0.5], ["Br", "4h", 0, 0.1681, 0.5]], "relaxed_in": "r²SCAN+rVV10", "starting_structure": "a calculated one from the Alexandria database"}, "values": {"band_gap_eV": 0.0}, "ground_state": {"method": "r²SCAN+rVV10", "program": "dft", "energy_above_hull_meV_per_atom": 51, "band_gap_eV": 0.0, "magnetic_order": "none"}, "run_times": {"this_property": ["HSE06 single point with band energies (12 atoms, 45 k-points, bands at 12 k-points): 48 s on 16 vCPUs (Intel Xeon)."]}}